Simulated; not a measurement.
{"formula": "La8As4PS3", "space_group": "R-3m", "property": "optical response and colour of a metal", "method": {"name": "r²SCAN+rVV10", "program": "dft", "known_error": "In our tests on 21 metals, its reflectance near 633 nm missed the measured one by 4 percentage points in the median, but by 19 to 28 in copper, TiN and AuAl₂, and in an earlier test by 38 in VN."}, "notes": ["The spectrum is that of independent particles, without local fields or spin–orbit coupling. The free electrons' damping isn't calculated, but taken as 0.1 eV. The transitions between bands are smeared by 0.1 eV, and their lifetimes, which would smooth peaks and dips, are left out.", "A reflectance is a flat surface's at normal incidence, and the colour is that of its mirror reflection in daylight. They and ε are means over polarisations. The film is free-standing and has that mean ε, and the sunlight is AM1.5G. The sphere is far smaller than the wavelength, and a value for a range is a mean over photon energy.", "r²SCAN+rVV10 misplaces the f levels of La, so the transitions from or to them are unreliable.", "The lowest plasmon is taken as the first energy at which ε₁ rises through zero with an ε₂ under 2, or under 5 if that zero is sharp. The strongest peak of energy loss can lie far higher."], "values": {"unscreened_plasma_energy_of_free_electrons_eV": 3.87, "polarisation_of_plasmon_and_onset": "none, as they are those of the mean ε", "lowest_plasmon_eV": 1.3, "interband_onset_eV": null, "width_of_clear_window_above_plasmon_eV": 0.4, "reflectance_percent": {"450 nm": 29, "550 nm": 28, "633 nm": 25, "650 nm": 24}, "permittivity_at_633_nm": {"ε1": 7.9, "ε2": 3.1}, "interband_ε2": {"0.5 eV": 2.0, "0.75 eV": 0.79, "1 eV": 0.4, "1.25 eV": 0.26, "1.5 eV": 0.28, "2 eV": 3.3, "3 eV": 6.0, "5 eV": 7.3}, "colour_CIELAB": {"L*": 60, "a*": -3, "b*": -1, "C*": 3}, "sunlight_absorbed_by_an_opaque_piece_percent": 62, "daylight_through_a_10_nm_film_percent": 56, "width_of_hyperbolic_range_eV": 0.0, "absorption_of_a_small_sphere_in_water_um2_per_um3": {"400 to 700 nm": 9.7, "700 to 1350 nm": 17}, "mean_interband_ε2_from_800_to_2500_nm": 0.59}, "structure": {"cell": {"a": 8.562, "c": 20.878}, "sites": [["La", "6c", 0, 0, 0.2499], ["La", "18h", 0.1655, 0.8345, 0.5824], ["As", "3a", 0, 0, 0], ["As", "9e", 0.5, 0, 0], ["P", "3b", 0, 0, 0.5], ["S", "9d", 0.5, 0, 0.5]], "relaxed_in": "r²SCAN+rVV10", "starting_structure": "a calculated one from the Alexandria database"}, "ground_state": {"method": "r²SCAN+rVV10", "program": "dft", "energy_above_hull_meV_per_atom": 5, "magnetic_order": "none"}, "notes_on_the_results": {"notes": ["With the transitions between bands, the lowest plasmon lies at 1.30 eV, where the mean ε₁ rises through zero and ε₂, with the free electrons' part, is 0.92.", "Up to 8 eV, the mean ε₂ of the transitions between bands has local peaks of 8.8 at 4.2 eV and 8.5 at 6.5 eV. It is already over 1 at 0.3 eV, the lowest energy that is looked at, so no onset is given. But it falls under 1 higher up. Counting only energies below 5 eV, it stays there longest from 0.68 eV, and that stretch ends at 1.70 eV. It stays under 1 from the plasmon up to 1.70 eV, which is a clear window of 0.40 eV.", "Between 0.5 and 5 eV, a small sphere of it in water absorbs with its most prominent peak at 1.13 eV, where its cross-section for each volume is 90 μm² per μm³ and ε is −3.5 + 1.2i. The sphere's plasmon needs ε₁ near −3.5 and a small ε₂.", "From 6.65 eV to 6.93 eV, ε₁ is negative for one polarisation and positive for another. But to count as hyperbolic it has to be larger in size than ε₂ in both, and no such range is 0.05 eV wide. Within that stretch it comes nearest at 6.76 eV, where ε is −0.31 + 8.3i across c and 0.27 + 7.6i along c."]}, "run_times": {"this_property": ["r²SCAN+rVV10 single point with independent-particle optics (16 atoms, 5×5×5 k-mesh, 304 bands, k·p interpolation between the k-points): 71 s on 16 vCPUs (AMD EPYC)."]}}